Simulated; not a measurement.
{"formula": "Cu3VS4", "space_group": "P-43m", "property": "point defect", "of": {"defect": "S vacancy"}, "method": {"name": "r²SCAN supercell at one k-point, searched from several starting structures in PBEsol, corrected for its size, and set against HSE06's band edges", "program": "VASP 6.6.1, with our DFT code for the band edges and the permittivity, and pydefect 0.10.1 for the correction", "known_error": "Seven anion vacancies' levels were 0.6 eV from measured ones on average; formation energies were 0.5 eV off for Schottky and Frenkel pairs, nearly all in halides, and a like calculation of neutral oxygen vacancies was 0.8 eV off."}, "notes": ["Charges from +2 to 0 were calculated, in a supercell of 64 atoms whose images lie 10.8 Å apart. There, at one mean-value k-point, away from Γ, VASP relaxed six defect structures with PBEsol, and then, with r²SCAN, the best at each charge that the defect held. A relaxation stops, often at its first step in the second functional, once it is predicted to gain under 4 meV more in the first or 8 meV in the second, and that gain is counted. One that runs out of steps may have up to 50 meV left. The size correction (after Kumagai and Oba) uses a static permittivity of 7.2.", "The remaining notes are on the crystal's structure and ground state.", "r²SCAN puts Cu's and Ag's filled d levels too high, so such a compound's gap is typically 0.6 to 1.1 eV too narrow, and can close."], "caution": "Some of these results are doubtful; see the notes after them.", "structure": {"cell": {"a": 5.375}, "sites": [["Cu", "3c", 0, 0.5, 0.5], ["V", "1b", 0.5, 0.5, 0.5], ["S", "4e", 0.2632, 0.2632, 0.2632]], "relaxed_in": "r²SCAN", "starting_structure": "a measured one from the Crystallography Open Database"}, "values": {"host_band_gap_eV": 2.04, "stable_charges": [1, 0], "further_charges_may_be_stable": true, "transition_levels": [{"charges": "+1/0", "above_valence_band_eV": 0.92, "below_conduction_band_eV": 1.11}], "formation_energy_with_fermi_level_at_valence_band_top_eV": {"+1": 1.7, "0": 2.62}, "formation_energy_with_fermi_level_in_mid_gap_eV": 2.62, "growth_for_these_energies": {"favours_the_defect": "most", "chemical_potentials_from_elements_at_0_K_eV": {"S": -1.01}, "in_equilibrium_with": ["elemental Cu", "solid V₃S₄ from the Materials Project"]}, "opposite_growth": {"chemical_potentials_from_elements_at_0_K_eV": {"S": 0.0}, "in_equilibrium_with": ["elemental S"], "adds_to_formation_energy_eV": 1.01}, "unpaired_electrons": {"+1": 1, "0": 0}, "capture_of_a_carrier": {"charge_before": 1, "captures": "electron", "zero_phonon_line_eV": 1.11, "relaxation_energy_eV": 0.22, "mean_phonon_energy_meV": 18, "huang_rhys_factor": 12.4, "classical_barrier_to_nonradiative_capture_eV": 0.89, "emission_peak_if_radiative_eV": 0.89, "emission_width_at_300_K_eV": 0.26}}, "ground_state": {"method": "r²SCAN", "program": "our DFT code", "energy_above_hull_meV_per_atom": 0, "magnetic_order": "none"}, "notes_on_the_results": {"notes": ["Aligned by the mean electrostatic potential, HSE06's valence-band top lies 0.58 eV below r²SCAN's, and its conduction-band bottom 0.26 eV above r²SCAN's, whose gap is 1.20 eV with the supercell's settings. Unless it is said below, a deep level stays put while those edges move, so its depth changes by that edge's shift.", "At a charge of +1, with one unpaired electron and 76% of the atoms' spin on one V, its nearest V (at first 2.20 Å away) moves about 0.1 Å outwards, and its 3 nearest Cu (at first 2.29 Å away) move about 0.45 Å outwards. At a charge of 0, its nearest V (at first 2.20 Å away) moves about 0.2 Å outwards, and its 3 nearest Cu (at first 2.29 Å away) move about 0.05 Å outwards.", "At a charge of +1 the defect can capture an electron from the conduction-band bottom, which frees 1.11 eV. The atoms then move, by 5.9 amu^½ Å in mass-weighted distance, and give 0.22 eV to phonons, so the emission peaks at 0.89 eV. By the forces that set off that motion, the phonons' mean energy is 18 meV, and so the Huang–Rhys factor is 12. That makes the band 0.15 eV wide at half its height in the cold, and 0.26 eV at 300 K. The two states' parabolas cross 0.89 eV up, which is the classical barrier to capture without light. Any error in HSE06's gap passes into these energies. Stiff modes rule the phonons' mean energy, so the Huang–Rhys factor is a lower bound. In our tests in GaN, this method's emission peaks were 0.15 to 0.9 eV too low.", "No run was made at a negative charge, since the search stops where PBEsol shows no level of the defect's own for more electrons, so such a state isn't ruled out.", "These numbers aren't settled, and are only for information. With the Fermi level at the valence-band top, the formation energy came out at 2.27 eV at a charge of +2."]}, "run_times": {"this_property": ["Our DFT code, r²SCAN single point (8 atoms, 54 k-points): 7 s on 4 vCPUs (AMD EPYC).", "Our DFT code, HSE06 single point with band energies (8 atoms, 5×5×5 k-mesh, bands at 4 k-points): 64 s on 16 vCPUs (AMD EPYC).", "Our DFT code, r²SCAN single point with band energies (8 atoms, 128 k-points, bands at 4 k-points): 7 s on 4 vCPUs (AMD EPYC).", "Our DFT code, r²SCAN DFPT Γ-point phonons, permittivity and Born charges with their ground state (8 atoms, 5×5×5 k-mesh, further k-points of its own for the field's response): 19 s on 16 vCPUs (AMD EPYC).", "pydefect, finite-size charge corrections, 7 runs: 2 s each on 4 vCPUs (Intel Xeon), summing to 14 s.", "Its runs, timed or not, include those on the perfect crystal, and any on an element, but not those behind its hull of competing phases."]}}